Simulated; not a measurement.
{"formula": "CuIn3Ga3Ge2", "space_group": "P-62m", "property": "orbital make-up of the electronic states", "method": {"name": "r²SCAN, with Löwdin's projections of the states", "program": "our DFT code", "known_error": "In our tests on 61 crystals, our DFT code and VASP agreed within 0.05 eV on a centre and 1 point on a share nine times in ten, but another choice of orbitals often changes a share by 10 to 60% of itself, and typically moves a centre by 0.1 eV, or by 0.3 for an early metal's d and 0.7 for a metal's p."}, "notes": ["Our DFT code projects the states on free atoms' orbitals, made orthogonal by Löwdin's method, and our own script averages over energy, so counts and shares are approximate.", "A shell's centre is the mean energy of the middle 80% of its filled states, over all its element's atoms, and its marks are the means around their 10% and 90% points. Its count includes its share of the bonds, so a formally empty shell has one too.", "Energies are from the Fermi level, and states are counted down to −12 eV, or −17 for In 5s, In 5p, Ga 4s, Ga 4p, Ge 4s and Ge 4p. A shell may have gaps between its marks, so its centre is a mean and needn't be a level. Weight in a distant band can pull a mark far out, and the centre too.", "Densities of states are of both spins, and are converged to about 5%, except beside narrow peaks and in dips. Those at the Fermi level are averaged over about 0.1 eV, so beside a steep edge they take in its tail.", "The rest of the states lies in shells that aren't named, such as most elements' outer s, or in no orbital, as between the atoms. Most metals' empty p shells aren't projected on, so their neighbours' counts and shares take in part of that weight.", "These states are calculated without spin–orbit coupling, which would split In 5p."], "values": {"filled_shells": {"Cu 3d": {"electrons_per_atom": 9.7, "centre_eV": -3.65, "lower_mark_eV": -4.5, "upper_mark_eV": -2.8}, "In 5s": {"electrons_per_atom": 1.3, "centre_eV": -4.47, "lower_mark_eV": -8.9, "upper_mark_eV": -0.9}, "In 5p": {"electrons_per_atom": 1.6, "centre_eV": -4.45, "lower_mark_eV": -10.1, "upper_mark_eV": -0.7}, "Ga 4s": {"electrons_per_atom": 1.3, "centre_eV": -5.53, "lower_mark_eV": -10.0, "upper_mark_eV": -1.0}, "Ga 4p": {"electrons_per_atom": 1.9, "centre_eV": -4.29, "lower_mark_eV": -9.3, "upper_mark_eV": -0.8}, "Ge 4s": {"electrons_per_atom": 1.5, "centre_eV": -7.96, "lower_mark_eV": -11.0, "upper_mark_eV": -2.5}, "Ge 4p": {"electrons_per_atom": 2.7, "centre_eV": -3.42, "lower_mark_eV": -7.5, "upper_mark_eV": -0.7}}, "states_at_the_fermi_level_per_eV_per_atom": 0.37, "mean_states_per_eV_per_atom_in_ranges_from_the_fermi_level": {"−1.5 to 0 eV": 0.38, "−0.3 to 0 eV": 0.38, "0 to 0.3 eV": 0.36, "0 to 1.5 eV": 0.36}, "shares_at_the_fermi_level_percent": {"Ge 4p": 23, "Ga 4p": 22, "In 5p": 19, "Ga 4s": 13, "In 5s": 12, "Ge 4s": 4, "Cu 3d": 3, "the rest": 4}, "states_at_the_fermi_level_per_eV_per_atom_of_its_element": {"Cu 3d": 0.093, "In 5s": 0.13, "In 5p": 0.21, "Ga 4s": 0.15, "Ga 4p": 0.24, "Ge 4s": 0.067, "Ge 4p": 0.39}}, "structure": {"cell": {"a": 7.087, "c": 4.118}, "sites": [["Cu", "1a", 0, 0, 0], ["In", "3f", 0.3864, 0, 0], ["Ga", "3g", 0.7625, 0, 0.5], ["Ge", "2d", "1/3", "2/3", 0.5]], "relaxed_in": "r²SCAN", "starting_structure": "a calculated one from the Alexandria database"}, "ground_state": {"method": "r²SCAN", "program": "our DFT code", "energy_above_hull_meV_per_atom": 139, "magnetic_order": "none"}, "notes_on_the_results": {"notes": ["Within 1.5 eV of the Fermi level the density of states, per eV and atom and averaged over about 0.1 eV, is highest (0.47) at −1.30 eV. Within 1.5 eV of the Fermi level it is lowest (0.29) at −0.75 eV."]}, "run_times": {"this_property": ["Our DFT code, r²SCAN single point with density of states (9 atoms, 324 k-points, 1,936-point k-mesh for the density of states): 23 s on 16 vCPUs (Intel Xeon)."]}}